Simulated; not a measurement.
{"material": "amorphous SiO₂/largely crystalline HfO₂ with an oxide layer of 50% Al and 50% Ge", "family": "dipole layers between amorphous silica and largely crystalline hafnia", "design": {"dopant": "Ge", "codopant": "Al", "share": 50}, "added_cations_1e14_per_cm2": {"Al": 3.63, "Ge": 3.63}, "method": "Learned potentials made this structure. NEP89 quenched the two films, and PET-MAD relaxed them, and then, with every mass set to 25 u, melted the middle of the stack at 5000 K, held it at 3200 K for 4.5 ps, cooled it to 1400 K in 9 ps and then to 100 K, and relaxed it. r²SCAN at 500 eV (PAW, Γ point, dipole correction) then relaxed it for up to 12 steps, towards 0.12 eV/Å. Atoms tagged 0 stayed where the potentials put them, and those tagged 2 moved as one body. The undoped stacks' and crystalline oxides' values were calculated beforehand in the DFT code, with the same PAW files. A threshold shift is the vacuum step of a blank, which is the same stack with a layer of HfO₂, less this stack's.", "check_against_measurements": "This method missed its check: for six elements, differences between mean shifts were 0.32 V off, where 0.25 was allowed and predicting no change gives 0.44. That supports a large change's direction, and not its size. The other quantities are unchecked. Measured with Al alone, in other stacks: +40 mV for each 10¹⁴/cm² (Suarez-Segovia et al., IEEE Electron Device Letters), and +0.12 V for 0.56 nm of its oxide (Zheng et al., IEEE Transactions on Electron Devices, 2022). No measured shift was compared for Ge.", "limits": "There is no silicon channel, gate metal or fixed charge, and the layer was put at the interface by hand. The potentials have no explicit long-range electrostatics. PET-MAD's energies favour large dipoles more than r²SCAN's do, so it probably exaggerates differences between layers. The slab's free faces can set its gap. The melt's height is fixed by an assumed volume for each oxide, which the added thickness mostly repeats.", "note": "This is one small glass. Its step scatters from glass to glass by 0.6 to 1.2 V, depending on the layer, so only the mean of many is a prediction. A state's shares are as the DFT code divides it among the atoms, and another division would give other shares.", "zero_of_the_shifts": "The blank only adds HfO₂ to HfO₂, which should shift nothing, yet its vacuum step lies 0.26 ± 0.05 V from that of the stack with no layer, for an unknown cause. So the zero of these shifts is unsure by about that much, and those from the blank were mostly more negative than the measured ones.", "threshold_shift_of_all_cells_V": {"mean": 0.237, "standard_error": 0.084, "cells": 124, "mean_from_the_stack_with_no_layer": 0.502}, "r2SCAN": {"vacuum_step_hafnia_less_silica_eV": -2.447, "slab_gap_eV": 3.407, "highest_filled_state_shares": {"Si": 0.04, "O": 0.95, "Hf": 0.0, "Al": 0.01, "Ge": 0.0}, "lowest_empty_state_shares": {"Si": 0.0, "O": 0.4, "Hf": 0.6, "Al": 0.0, "Ge": 0.0}, "threshold_shift_V": 1.826, "largest_force_left_eV_per_angstrom": 0.075, "dopants": {"Al": {"effective_coordination_number": 4.57, "oxygen_bond_angstrom": 1.831, "share_of_its_oxygens_on_Si": 0.6, "share_of_its_oxygens_on_Hf": 0.2}, "Ge": {"effective_coordination_number": 3.93, "oxygen_bond_angstrom": 1.749, "share_of_its_oxygens_on_Si": 0.5, "share_of_its_oxygens_on_Hf": 0.31}}, "Si_O_Si_bridges": 40, "oxygens_on_one_Si": 16, "O_O_bonds": 0}, "structure_from_the_learned_potentials": {"cell_angstrom": [10.5, 10.5, 29.0], "elements": "Si O O Si Si O O O O Si O O O Si O Si O Si O O O O Si O Si Si Si Si O O Si O O O Si Si Si Si O O O O Si O O O Si O O O O O O O O Si O O O O O O O O O Si O Si O Si O Si O O O Hf O O Hf O Hf Hf Hf O O Hf Hf O Hf O O O Hf O Hf O O O O O Hf Hf O O Hf O Hf O O O O O O Hf Hf O O Hf O O O O O Hf O Hf O O O Hf O Hf O O O Hf Hf O O Hf O O O O O Al Al O Ge O O Al O O O Al Ge O O O Ge O O Ge O O", "tags": "0111101011101010110111000111001100110100100001010011111111011110001000012122112121212112222112111121222122111121111221221211222222122112121121211111111111111111111111", "positions_angstrom": [[6.169, 8.598, 8.583], [0.85, 9.959, 11.287], [9.68, 3.093, 9.981], [9.744, 9.93, 11.043], [7.318, 5.686, 12.515], [3.147, 6.063, 6.824], [2.582, 4.958, 11.02], [7.966, 6.501, 6.08], [5.286, 7.932, 9.772], [8.372, 0.264, 13.851], [7.754, 7.272, 12.856], [3.481, 0.656, 8.244], [5.851, 5.728, 11.903], [1.668, 5.991, 7.514], [0.764, 6.706, 17.794], [1.436, 3.488, 6.215], [1.883, 9.11, 13.51], [2.003, 8.994, 11.884], [7.749, 8.847, 8.774], [1.655, 4.952, 13.939], [5.136, 0.817, 10.307], [1.792, 7.449, 11.465], [9.06, 3.06, 6.56], [9.16, 4.525, 7.205], [2.323, 1.757, 8.431], [9.836, 4.16, 11.225], [3.741, 3.994, 10.394], [1.593, 6.143, 10.53], [2.502, 4.258, 5.202], [5.231, 5.897, 5.424], [8.486, 7.61, 9.549], [8.459, 4.688, 11.908], [0.892, 1.212, 8.953], [1.892, 6.64, 8.994], [6.639, 8.428, 13.029], [1.216, 3.398, 13.647], [6.396, 6.218, 6.568], [1.68, 8.44, 14.951], [6.425, 4.864, 7.505], [9.197, 1.808, 7.594], [9.07, 5.645, 16.584], [5.918, 7.503, 7.423], [6.14, 3.351, 6.928], [2.119, 2.193, 6.879], [5.834, 2.175, 7.998], [2.99, 2.88, 9.436], [3.899, 4.96, 5.851], [7.191, 9.596, 14.13], [10.445, 3.09, 5.62], [4.702, 3.563, 6.179], [2.946, 7.278, 15.013], [3.456, 9.52, 11.404], [0.116, 5.487, 10.699], [0.169, 3.396, 12.418], [4.751, 4.937, 9.604], [4.894, 10.244, 11.49], [4.511, 3.207, 11.633], [9.224, 0.503, 9.95], [7.493, 2.953, 6.045], [7.094, 5.012, 14.04], [7.48, 6.546, 10.178], [9.428, 8.395, 10.626], [5.498, 6.742, 16.104], [9.209, 6.753, 8.412], [0.376, 6.528, 6.593], [5.028, 0.92, 8.662], [7.334, 1.511, 14.03], [9.854, 1.72, 9.076], [5.696, 10.062, 8.162], [9.309, 6.097, 6.963], [1.32, 4.409, 7.574], [2.764, 5.543, 14.958], [7.298, 10.174, 21.981], [9.195, 6.389, 19.591], [2.044, 2.439, 23.746], [5.548, 3.81, 22.271], [4.891, 9.696, 15.658], [9.019, 10.381, 12.443], [3.8, 6.394, 23.374], [0.387, 9.243, 18.488], [2.048, 3.809, 22.273], [5.408, 10.323, 17.659], [9.047, 9.06, 22.274], [5.624, 1.036, 19.401], [5.55, 5.248, 23.797], [7.252, 2.169, 19.784], [0.368, 7.573, 19.671], [7.296, 7.648, 21.789], [0.3, 6.395, 23.374], [0.295, 7.647, 21.789], [9.048, 7.69, 23.747], [5.545, 8.378, 20.201], [2.218, 10.018, 18.092], [5.549, 10.499, 23.796], [2.114, 4.947, 18.403], [0.374, 7.486, 15.034], [0.244, 3.902, 18.264], [9.034, 3.558, 20.182], [2.045, 7.689, 23.749], [4.081, 5.97, 18.618], [2.047, 9.059, 22.275], [7.299, 6.395, 23.373], [3.792, 7.647, 21.79], [8.554, 2.882, 16.091], [0.298, 1.146, 23.371], [0.298, 10.173, 21.983], [0.229, 2.338, 19.568], [6.895, 5.992, 18.707], [8.927, 1.081, 19.506], [2.443, 5.113, 16.438], [0.294, 2.397, 21.787], [3.7, 3.519, 18.158], [7.114, 9.358, 18.335], [8.821, 4.818, 18.369], [7.376, 7.711, 19.626], [9.048, 10.498, 23.797], [3.791, 2.397, 21.788], [5.497, 4.574, 18.255], [0.299, 4.924, 21.984], [2.048, 10.498, 23.798], [2.032, 3.528, 20.104], [5.545, 2.44, 23.742], [1.967, 6.319, 19.932], [3.725, 7.578, 19.713], [2.05, 5.247, 23.798], [3.798, 1.146, 23.372], [9.045, 2.44, 23.743], [3.798, 4.924, 21.983], [5.545, 7.69, 23.745], [9.048, 3.811, 22.271], [7.301, 3.439, 18.294], [7.298, 1.147, 23.37], [3.797, 10.173, 21.984], [6.398, 1.061, 16.386], [4.793, 0.619, 12.933], [5.547, 9.061, 22.272], [3.678, 2.135, 19.558], [7.293, 2.399, 21.786], [5.481, 3.569, 20.111], [9.124, 9.994, 18.151], [9.049, 5.249, 23.797], [9.034, 8.88, 20.08], [7.299, 4.926, 21.981], [2.169, 8.882, 20.086], [9.5, 0.379, 15.007], [5.74, 0.493, 14.653], [4.651, 8.01, 15.239], [9.02, 8.407, 16.915], [5.75, 5.36, 15.074], [6.037, 4.09, 16.279], [1.887, 9.455, 16.162], [6.891, 2.61, 15.552], [5.276, 7.892, 13.648], [3.899, 8.843, 18.1], [4.179, 5.029, 14.344], [5.723, 6.275, 10.24], [9.932, 1.877, 15.889], [1.843, 1.067, 19.506], [2.487, 2.44, 13.309], [0.634, 2.755, 15.017], [4.207, 2.389, 13.118], [6.239, 9.36, 11.751], [3.679, 0.905, 17.835], [10.042, 7.067, 16.519], [5.088, 2.307, 14.635], [10.426, 1.151, 17.436]]}, "structure_after_r2SCAN": {"cell_angstrom": [10.5, 10.5, 29.0], "elements": "Si O O Si Si O O O O Si O O O Si O Si O Si O O O O Si O Si Si Si Si O O Si O O O Si Si Si Si O O O O Si O O O Si O O O O O O O O Si O O O O O O O O O Si O Si O Si O Si O O O Hf O O Hf O Hf Hf Hf O O Hf Hf O Hf O O O Hf O Hf O O O O O Hf Hf O O Hf O Hf O O O O O O Hf Hf O O Hf O O O O O Hf O Hf O O O Hf O Hf O O O Hf Hf O O Hf O O O O O Al Al O Ge O O Al O O O Al Ge O O O Ge O O Ge O O", "tags": "0111101011101010110111000111001100110100100001010011111111011110001000012122112121212112222112111121222122111121111221221211222222122112121121211111111111111111111111", "positions_angstrom": [[6.169, 8.598, 8.583], [0.844, 9.956, 11.187], [9.652, 3.104, 9.944], [9.732, 9.923, 11.012], [7.276, 5.704, 12.427], [3.147, 6.063, 6.824], [2.571, 4.966, 11.014], [7.966, 6.501, 6.08], [5.28, 7.939, 9.765], [8.318, 0.265, 13.796], [7.697, 7.287, 12.801], [3.481, 0.656, 8.244], [5.796, 5.741, 11.844], [1.668, 5.991, 7.514], [0.661, 6.82, 17.64], [1.436, 3.488, 6.215], [1.852, 9.198, 13.427], [1.988, 9.007, 11.811], [7.749, 8.847, 8.774], [1.556, 5.007, 13.844], [5.119, 0.855, 10.298], [1.772, 7.447, 11.468], [9.06, 3.06, 6.56], [9.16, 4.525, 7.205], [2.323, 1.757, 8.431], [9.802, 4.171, 11.177], [3.718, 4.016, 10.354], [1.578, 6.146, 10.521], [2.502, 4.258, 5.202], [5.231, 5.897, 5.424], [8.476, 7.604, 9.539], [8.422, 4.696, 11.852], [0.892, 1.212, 8.953], [1.892, 6.64, 8.994], [6.592, 8.448, 12.972], [1.165, 3.437, 13.578], [6.396, 6.218, 6.568], [1.582, 8.508, 14.843], [6.425, 4.864, 7.505], [9.197, 1.808, 7.594], [8.973, 5.714, 16.431], [5.918, 7.503, 7.423], [6.14, 3.351, 6.928], [2.119, 2.193, 6.879], [5.834, 2.175, 7.998], [2.963, 2.886, 9.434], [3.899, 4.96, 5.851], [7.149, 9.596, 14.09], [10.445, 3.09, 5.62], [4.702, 3.563, 6.179], [2.844, 7.344, 14.916], [3.442, 9.515, 11.328], [0.099, 5.496, 10.68], [0.112, 3.384, 12.365], [4.712, 4.955, 9.541], [4.863, 10.261, 11.449], [4.514, 3.234, 11.578], [9.204, 0.511, 9.947], [7.493, 2.953, 6.045], [7.022, 5.033, 13.954], [7.458, 6.541, 10.162], [9.401, 8.385, 10.629], [5.406, 6.8, 15.993], [9.209, 6.753, 8.412], [0.376, 6.528, 6.593], [5.028, 0.92, 8.662], [7.276, 1.514, 13.913], [9.854, 1.72, 9.076], [5.696, 10.062, 8.162], [9.309, 6.097, 6.963], [1.32, 4.409, 7.574], [2.673, 5.613, 14.843], [7.167, 10.225, 21.827], [9.076, 6.471, 19.421], [1.914, 2.49, 23.593], [5.418, 3.861, 22.117], [4.802, 9.764, 15.536], [9.042, 10.353, 12.438], [3.669, 6.444, 23.22], [0.245, 9.376, 18.372], [1.917, 3.86, 22.12], [5.287, 10.405, 17.528], [8.917, 9.111, 22.12], [5.487, 1.119, 19.263], [5.42, 5.299, 23.644], [7.123, 2.244, 19.629], [0.229, 7.667, 19.508], [7.166, 7.699, 21.636], [0.169, 6.446, 23.22], [0.164, 7.698, 21.636], [8.917, 7.741, 23.593], [5.421, 8.444, 20.052], [2.097, 10.092, 17.97], [5.419, 10.549, 23.643], [1.996, 5.029, 18.277], [0.249, 7.589, 14.886], [0.124, 3.996, 18.132], [8.897, 3.631, 20.026], [1.914, 7.739, 23.595], [3.962, 6.031, 18.506], [1.916, 9.11, 22.121], [7.169, 6.446, 23.219], [3.662, 7.698, 21.637], [8.453, 2.992, 15.918], [0.168, 1.197, 23.218], [0.167, 10.224, 21.83], [0.091, 2.409, 19.405], [6.78, 6.057, 18.554], [8.783, 1.144, 19.384], [2.351, 5.184, 16.32], [0.164, 2.448, 21.634], [3.582, 3.588, 18.018], [6.984, 9.447, 18.206], [8.69, 4.895, 18.21], [7.255, 7.788, 19.459], [8.917, 10.549, 23.643], [3.661, 2.448, 21.634], [5.377, 4.648, 18.106], [0.169, 4.975, 21.83], [1.918, 10.548, 23.644], [1.908, 3.604, 19.962], [5.415, 2.491, 23.589], [1.831, 6.41, 19.788], [3.602, 7.652, 19.561], [1.92, 5.298, 23.645], [3.668, 1.197, 23.218], [8.915, 2.491, 23.589], [3.668, 4.974, 21.83], [5.415, 7.74, 23.592], [8.918, 3.862, 22.118], [7.181, 3.5, 18.136], [7.168, 1.197, 23.216], [3.667, 10.224, 21.83], [6.342, 1.122, 16.288], [4.715, 0.634, 12.883], [5.417, 9.112, 22.119], [3.548, 2.21, 19.407], [7.163, 2.45, 21.633], [5.371, 3.646, 19.966], [8.987, 10.096, 17.99], [8.919, 5.299, 23.643], [8.901, 8.947, 19.938], [7.168, 4.976, 21.828], [2.048, 8.96, 19.934], [9.392, 0.416, 15.009], [5.695, 0.534, 14.55], [4.559, 8.073, 15.136], [8.878, 8.439, 16.847], [5.66, 5.428, 14.943], [5.916, 4.153, 16.148], [1.757, 9.519, 16.059], [6.789, 2.681, 15.414], [5.204, 7.932, 13.555], [3.782, 8.913, 17.954], [4.085, 5.106, 14.226], [5.691, 6.273, 10.181], [9.824, 1.978, 15.779], [1.715, 1.157, 19.362], [2.45, 2.494, 13.257], [0.598, 2.788, 14.955], [4.16, 2.414, 13.037], [6.228, 9.414, 11.712], [3.551, 0.976, 17.694], [9.928, 7.145, 16.372], [5.058, 2.356, 14.536], [10.281, 1.29, 17.354]]}, "run_times": ["melt and quench of 2 cells with the learned potential PET-MAD, 64 runs (166 atoms): 2,075 to 5,449 s each on 4 vCPUs (AMD EPYC, Intel Xeon).", "r²SCAN relaxation, 128 runs (166 atoms): 101 to 726 s each on 16 vCPUs (AMD EPYC, Intel Xeon).", "HSE06 single point, 4 runs (166 atoms): 355 to 490 s each on 16 vCPUs (AMD EPYC)."]}